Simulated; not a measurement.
{"formula": "ZrVO4", "space_group": "I4_1md", "property": "phonon spectrum", "method": {"name": "harmonic phonons by finite displacements in r²SCAN+U", "program": "Our DFT code for the forces and phonopy 4.13 for the dynamical matrices, with our own scripts for the force constants, their interpolation and the sums", "known_error": "In our tests of r²SCAN, 11 of 136 crystals with a measured structure had an imaginary mode, and in 7 crystals whose lowest mode was at 20i to 73i cm⁻¹, VASP's lay within 9 cm⁻¹ of it. Those tests had phonopy's usual interpolation, and not this one, which hasn't been tested against measurement. It's least sure for the softest sound waves, which it can make too stiff or too soft, above all in layers, chains or molecules."}, "notes": ["The force constants are from frozen waves at 4 distinct wavevectors, on a superlattice that is at least 11 Å across.", "The LO–TO splitting is from Born charges and ε∞ found by perturbation theory in our DFT code with PBEsol+U, on the crystal as relaxed in PBEsol+U, with a U of 2.4 eV on V, so the longitudinal modes and the highest frequency are less sure than the rest.", "The zone's boundary is listed only where a wave doubles the cell.", "A negative frequency is an imaginary one.", "Wavevectors q are in the reciprocal axes of the conventional cell.", "The remaining notes are on the crystal's structure and ground state.", "r²SCAN+U can choose the wrong magnetic order, or give one to a crystal that really has none.", "A U can give moments to a compound with one d electron that really has none, as it does the metal SrVO₃, and VO₂, whose ions really pair."], "caution": "Some of these results are doubtful; see the notes after them.", "values": {"has_imaginary_modes": true, "most_imaginary_frequency_cm-1": -334, "most_imaginary_at": "q = (0, 0, 1)", "highest_frequency_cm-1": 791, "optical_frequencies_at_gamma_cm-1": [-237, -237, 99, 99, 130, 135, 201, 216, 216, 229, 229, 269, 285, 318, 318, 342, 342, 360, 408, 412, 413, 447, 447, 471, 481, 481, 487, 487, 514, 603, 630, 738, 791], "frequencies_at_zone_boundary_cm-1": {"q = (0, 0, 1)": [-334, -334, 62, 62, 112, 112, 144, 144, 221, 221, 269, 269, 274, 274, 281, 281, 291, 291, 317, 317, 329, 329, 397, 397, 405, 405, 486, 486, 516, 516, 543, 543, 655, 655, 767, 767], "q = (1/2, 0, 1/2)": [-317, -86, 61, 116, 126, 155, 161, 182, 212, 218, 256, 258, 260, 273, 298, 305, 317, 320, 329, 355, 355, 402, 402, 420, 427, 451, 461, 480, 502, 511, 557, 564, 640, 701, 721, 770], "q = (1/2, 1/2, 0)": [93, 93, 112, 112, 130, 130, 167, 167, 188, 188, 236, 236, 260, 260, 294, 294, 303, 303, 307, 307, 377, 377, 385, 385, 457, 457, 494, 494, 539, 539, 557, 557, 655, 655, 747, 747]}, "dispersion_cm-1": {"(ζ, 0, 0)": {"ζ = 0": [-237, -196, 0, 0, 0, 99, 106, 130, 135, 201, 216, 219, 229, 269, 281, 285, 318, 340, 342, 360, 389, 408, 412, 413, 447, 456, 471, 481, 483, 487, 514, 603, 630, 667, 738, 791], "ζ = 1/2*": [-262, 43, 59, 108, 114, 120, 121, 171, 179, 195, 235, 254, 256, 274, 276, 282, 289, 307, 334, 336, 363, 367, 376, 427, 435, 437, 484, 495, 504, 517, 547, 570, 626, 691, 735, 778], "ζ = 1": [-334, -334, 62, 62, 112, 112, 144, 144, 221, 221, 269, 269, 274, 274, 281, 281, 291, 291, 317, 317, 329, 329, 397, 397, 405, 405, 486, 486, 516, 516, 543, 543, 655, 655, 767, 767]}, "(ζ, ζ, 0)": {"ζ = 0": [-237, -196, 0, 0, 0, 99, 106, 130, 135, 201, 216, 219, 229, 269, 281, 285, 318, 340, 342, 360, 389, 408, 412, 413, 447, 456, 471, 481, 483, 487, 514, 603, 630, 667, 738, 791], "ζ = 1/4*": [-165, -129, 85, 95, 108, 118, 126, 131, 164, 213, 218, 242, 244, 266, 278, 291, 299, 323, 327, 350, 377, 387, 403, 406, 451, 455, 482, 491, 503, 513, 531, 588, 625, 693, 718, 781], "ζ = 1/2": [93, 93, 112, 112, 130, 130, 167, 167, 188, 188, 236, 236, 260, 260, 294, 294, 303, 303, 307, 307, 377, 377, 385, 385, 457, 457, 494, 494, 539, 539, 557, 557, 655, 655, 747, 747]}, "(0, 0, ζ)": {"ζ = 0": [-237, -237, 0, 0, 0, 99, 99, 130, 135, 216, 216, 229, 229, 269, 285, 318, 318, 342, 342, 360, 402, 408, 413, 447, 447, 471, 481, 481, 487, 487, 514, 599, 630, 647, 750, 791], "ζ = 1/2*": [-295, -295, 58, 58, 119, 119, 181, 204, 204, 235, 239, 256, 256, 278, 296, 308, 312, 312, 340, 378, 382, 382, 424, 424, 429, 429, 456, 456, 482, 514, 514, 578, 652, 666, 766, 776], "ζ = 1": [-334, -334, 62, 62, 112, 112, 144, 144, 221, 221, 269, 269, 274, 274, 281, 281, 291, 291, 317, 317, 329, 329, 397, 397, 405, 405, 486, 486, 516, 516, 543, 543, 655, 655, 767, 767]}}, "density_of_states": {"bin_width_cm-1": 40, "percent_of_modes": [0, 2, 5, 6, 5, 7, 9, 9, 8, 8, 5, 5, 8, 5, 2, 1, 3, 2, 3, 3], "percent_imaginary": 5.2}, "mean_frequency_cm-1": null, "zero_point_energy_meV_per_atom": null, "vibrational_entropy_J_per_K_mol_atoms": null, "isochoric_heat_capacity_J_per_K_mol_atoms": null}, "structure": {"cell": {"a": 6.662, "c": 6.137}, "sites": [["Zr", "4a", 0, 0, 0], ["V", "4a", 0, 0, 0.4998], ["O", "8b", 0, 0.1919, 0.2729], ["O", "8b", 0, 0.1971, 0.7344]], "relaxed_in": "r²SCAN+U (U = 1 eV on V)", "starting_structure": "a calculated one from the Alexandria database"}, "ground_state": {"method": "r²SCAN+U", "program": "our DFT code", "energy_above_hull_meV_per_atom": 104, "magnetic_order": "ferromagnetic"}, "notes_on_the_results": {"notes": ["For the interpolation, each force constant, apart from the dipoles' part, which is summed by Ewald's method, is shared among its pair's periodic images, with weights that fall as the seventh power of their distance, and the shares are then adjusted to meet Born and Huang's conditions of rotational invariance and zero stress. That leaves the modes at the superlattice's own wavevectors as they were calculated.", "There are imaginary modes at 3 of the 4 wavevectors that were calculated. The lowest calculated mode is 334i cm⁻¹ at the zone-boundary point q = (0, 0, 1). It has 78% of its kinetic energy on O and 18% on V. O moves furthest. So the crystal, as calculated, would distort at 0 K.", "The optical frequencies at Γ are without the shift of the longitudinal modes, which takes none above the highest.", "The sums over the modes don't count as values, since they need every mode to be real. With every imaginary mode, which is 5.2% of all, taken as a real one of the same size, the sums over the zone give a mean frequency of 356 cm⁻¹, a zero-point energy of 66.2 meV per atom, and at 298 K an entropy of 18.6 and a heat capacity of 19.2 J/(K·mol of atoms). The lowest gap in the spectrum runs from 603 to 625 cm⁻¹.", "The forces are those of its calculated ferromagnetic order at 0 K.", "The dispersion's lines are in the reciprocal axes of the conventional cell, and run from Γ up to the wave that doubles the primitive cell. A point with * is interpolated, which is least sure for the lowest branches, and can make a real mode imaginary, or an imaginary one real. At ζ = 0 the longitudinal modes have their shift for that direction.", "The remaining notes are on the crystal's structure and ground state.", "Another structure of this formula, one from Alexandria in space group P2/c, lies 98 meV per atom below the crystal."]}, "run_times": {"this_property": ["Our DFT code, r²SCAN+U single point (12 atoms, 8×8×8 k-mesh, spin-polarised): 64 s on 4 vCPUs (Intel Xeon).", "Our DFT code, r²SCAN+U single point, 49 runs (spin-polarised): from 30 s (12 atoms, 8×8×8 k-mesh) to 5.5 min (24 atoms, 256 k-points) on 16 vCPUs, summing to 1.8 h.", "Our DFT code, PBEsol+U single point, 5 runs (12 atoms, spin-polarised): from 8 s (32 k-points, light settings) to 22 s (256 k-points) on 4 vCPUs (Intel Xeon), summing to 57 s.", "Our DFT code, PBEsol+U search for the lowest filling of the orbitals, 2 runs (12 atoms, 3×3×3 k-mesh, spin-polarised, light settings): 7 to 82 s each on 4 vCPUs (Intel Xeon).", "Our DFT code, PBEsol+U relaxation (12 atoms, 5×5×5 k-mesh, spin-polarised, 7 steps): 28 s on 4 vCPUs (Intel Xeon).", "Our DFT code, PBEsol+U single point with band energies, 3 runs (12 atoms, 256 k-points, spin-polarised): from 24 s (bands at 44 k-points) to 44 s (bands at 84 k-points) on 4 vCPUs (Intel Xeon), summing to 97 s.", "Our DFT code, PBEsol+U DFPT permittivity and Born charges with their ground state (12 atoms, 256 k-points, further k-points of its own for the field's response, spin-polarised): 1.9 min on 16 vCPUs (Intel Xeon).", "phonopy, phonon spectrum and thermal properties from given force constants (12 atoms): 2 s on 4 vCPUs (AMD EPYC).", "phonopy, phonon spectrum and thermal properties from given force constants (12 atoms): 13 s on 1 vCPU (Intel Xeon).", "phonopy, phonon density of states from given force constants (12 atoms): 4 s on 1 vCPU (Intel Xeon).", "phonopy, phonon dispersion from given force constants (12 atoms): 1 s on 1 vCPU (Intel Xeon).", "Together these used 29 vCPU-hours."]}}